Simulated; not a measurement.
{"formula": "NiScTeO6", "space_group": "P4_2nm", "property": "Bader charges", "method": {"name": "r²SCAN+U (U = 2.4 eV on Ni), with Bader's analysis of the density", "program": "our DFT code", "known_error": "In our tests on over 100 crystals, our DFT code's and VASP's mean charges of an element differed by 0.01 e in the median, and by about 0.3 e at most, in perchlorates, where our DFT code's match a calculation with all the electrons."}, "notes": ["Sites are numbered by element in the order of the structure's list, and are given only where an element's atoms differ by 0.05 e or more.", "A Bader charge is not an oxidation state: in a salt it's usually smaller, and in an alloy it also counts how the atoms share the space.", "Our own script averages the atoms' charges, and gives any maximum of the density on a bond between two like atoms of a non-metal or metalloid to those atoms.", "The values leave out spin–orbit coupling.", "The remaining notes are on the crystal's structure and ground state.", "In our tests on oxides, the gap in r²SCAN with a U missed measured ones by 0.5 eV on average, and was about as often too wide as too narrow.", "r²SCAN+U can choose the wrong magnetic order, or give one to a crystal that really has none."], "caution": "The crystal's structure or ground state is in some doubt; see the notes after the results.", "structure": {"cell": {"a": 4.691, "c": 9.043}, "sites": [["Ni", "2a", 0, 0, 0], ["Sc", "2a", 0, 0, 0.3303], ["Te", "2a", 0, 0, 0.6648], ["O", "4c", 0.1815, 0.1815, 0.8337], ["O", "4c", 0.1949, 0.1949, 0.5119], ["O", "4c", 0.2046, 0.2046, 0.1621]], "relaxed_in": "r²SCAN+U (U = 2.4 eV on Ni)", "starting_structure": "a calculated one from the Alexandria database"}, "values": {"mean_charges_e": {"Ni": 1.54, "Sc": 2.15, "Te": 3.45, "O": -1.19}, "charges_of_unlike_sites_e": {"O1": -1.14, "O2": -1.22, "O3": -1.2}, "mean_basin_volumes_Å3": {"Ni": 7.8, "Sc": 8.2, "Te": 8.6, "O": 12.5}}, "ground_state": {"method": "r²SCAN+U", "program": "our DFT code", "energy_above_hull_meV_per_atom": 93, "magnetic_order": "antiferromagnetic"}, "notes_on_the_results": {"notes": ["The remaining notes are on the crystal's structure and ground state.", "In its magnetic order, a distortion strains the crystal by up to 0.9% and shifts atoms by up to 0.05 Å, which is averaged out in the structure that is given.", "The ground state's band edges weren't searched for again with spin–orbit coupling, so its gap with that may be too wide."]}, "run_times": {"this_property": ["Our DFT code, r²SCAN+U single point with Bader charges (36 atoms, 96 k-points, spin-polarised): 2.0 min on 16 vCPUs (AMD EPYC)."]}}